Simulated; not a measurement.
{"formula": "La3Ir0.25Sb0.75O7", "space_group": "Cmcm", "property": "random alloy", "of": {"alloy": "La3Ir1-xSbxO7", "x": 0.75}, "method": {"name": "r²SCAN on a special quasirandom cell of 88 atoms, at 0 K and without the entropy of mixing; the gap is HSE06's without spin–orbit coupling, from that cell's highest filled level to its lowest empty one", "program": "The DFT code, and icet 4.0 for the arrangement", "known_error": "In our one test on a magnet of a 4d or 5d metal HSE06's gap was about 2 eV wider than the measured one, and in 44 magnetic insulators of 3d metals it missed by 0.7 eV on average."}, "notes": ["The gap is that of one small arrangement, whose outermost levels may lie on a few atoms, so it can differ in a larger cell.", "In our tests two codes' mixing energies differed by up to 1.3 meV per atom, which here would be 0.08 eV in the interaction parameter.", "Without a U, r²SCAN's gap in a compound with moments on an open d shell can be several times too narrow, or missing.", "HSE06 can hold up the moments of an open d shell, and open a false gap in a compound that is really a metal, or make a real gap far too wide.", "r²SCAN can choose the wrong magnetic order for an end member, or give one to a crystal that really has none.", "Spin–orbit coupling is left out, though it is strong on Ir, and can change or remove the moments, and with them the order and any gap.", "The cell holds only 2 Ir atoms, so it is a rough stand-in for a random alloy.", "The distances are means over each shared site's 6 nearest atoms.", "The formation energy is relative to double hcp La, fcc Ir, rhombohedral Sb and O₂ molecules."], "values": {"band_gap_eV": 1.92, "mixing_energy_meV_per_atom": 1.4, "interaction_parameter_eV_per_shared_site": 0.085, "formation_energy_eV_per_atom": -3.082, "net_spin_moment_μB_per_atom": 0.0, "mean_sizes_of_spin_moments_in_atomic_spheres_μB": {"Ir": 0.8}, "density_g_per_cm3": 6.76, "volume_Å3_per_atom": 14.93, "volume_above_vegards_law_percent": 0.2, "mean_nearest_neighbour_distances_Å": {"Ir–O": 1.99, "Sb–O": 2.0}}, "structure": {"cell": {"a": 11.179, "b": 7.601, "c": 7.731}, "sites": [["La", "4a", 0, 0, 0], ["La", "8g", 0.2258, 0.3007, 0.25], [{"Ir": 0.25, "Sb": 0.75}, "4b", 0, 0.5, 0], ["O", "4c", 0, 0.4202, 0.25], ["O", "8g", 0.1308, 0.0251, 0.25], ["O", "16h", 0.1244, 0.3181, 0.5364]], "relaxed_in": "r²SCAN", "starting_structure": "one between the relaxed La3IrO7 and La3SbO7, both begun in the structure of La3IrO7, which is a calculated one from the Materials Project"}, "ground_state": {"method": "r²SCAN", "program": "dft", "energy_above_hull_meV_per_atom": 1}, "notes_on_the_results": {"notes": ["By a learned potential, La3IrO7 would distort in this structure and gain 2 meV per atom. Its energy and volume leave that out, while the alloy's cell was free to distort, so the mixing energy may be too low, and the departure from Vegard's law may be the distortion's.", "The cell's spins were started in the antiferromagnetic order that was found for La3IrO7. No other start was tried, so a lower state may exist, and a real alloy's spins may be disordered. The mixing energy is taken from each end member's own lowest state, which for La3SbO7 has no moments.", "The structure is the supercell's average, in La3IrO7's symmetry, and the atoms lie up to 0.26 Å from its sites. A learned potential took the relaxation's first steps, and DFT finished it."]}, "run_times": {"this_property": ["r²SCAN single point, 2 runs (22 atoms): 17 s (96 k-points, light settings) and 27 s (36 k-points, spin-polarised) on 4 vCPUs (AMD EPYC).", "r²SCAN single point, 16 runs (spin-polarised): from 9 s (22 atoms, 96 k-points, light settings) to 61 s (44 atoms, 160 k-points) on 16 vCPUs (AMD EPYC), summing to 6.2 min.", "r²SCAN relaxation, 2 runs (spin-polarised): 24 s (44 atoms, 36 k-points, 4 steps) and 33 s (22 atoms, 128 k-points, 8 steps) on 16 vCPUs (AMD EPYC).", "r²SCAN single point with band energies, 3 runs (44 atoms, 160 k-points, spin-polarised): from 72 s (bands at 17 k-points) to 2.2 min (bands at 65 k-points) on 16 vCPUs, summing to 5.0 min.", "r²SCAN single point with band energies (44 atoms, 24 k-points, bands at 12 k-points, spin-polarised): 88 s on 4 vCPUs (Intel Xeon Platinum 8488C).", "r²SCAN+SOC single point with band energies (44 atoms, 24 k-points, bands at 12 k-points): 11 min on 16 vCPUs (AMD EPYC).", "The learned potential PET-MAD, first guess at the structure, which DFT may not use (22 atoms): 15 s on 4 vCPUs (Intel Xeon).", "r²SCAN single point, 3 runs (22 atoms): from 24 s (36 k-points, spin-polarised) to 25 s (128 k-points) on 4 vCPUs (Intel Xeon), summing to 74 s.", "r²SCAN single point (88 atoms, 45 k-points, spin-polarised): 7.5 min on 16 vCPUs (Intel Xeon).", "r²SCAN relaxation, 2 runs: 14 s (22 atoms, 36 k-points, 5 steps) and 7.3 min (88 atoms, 18 k-points, spin-polarised, 7 steps) on 16 vCPUs (Intel Xeon).", "r²SCAN relaxation (22 atoms, 3×3×3 k-mesh, 6 steps): 17 s on 4 vCPUs (Intel Xeon).", "r²SCAN single point with band energies, 3 runs: from 22 s (22 atoms, 36 k-points, bands at 55 k-points) to 17 min (88 atoms, 45 k-points, bands at 88 k-points, spin-polarised) on 16 vCPUs, summing to 29 min.", "r²SCAN single point with band energies, 2 runs (22 atoms, 36 k-points): 18 s (bands at 8 k-points) and 32 s (bands at 10 k-points) on 4 vCPUs (Intel Xeon).", "The learned potential PET-OMat, relaxations of the shaken end members, with the choice of their supercell (88 atoms): 1.8 min on 4 vCPUs (AMD EPYC).", "icet and the learned potential PET-OMat, search for a special quasirandom structure, and its relaxation to start DFT from (88 atoms): 87 s on 4 vCPUs (AMD EPYC).", "r²SCAN relaxation, unconverged (88 atoms, 18 k-points, spin-polarised, 6 steps): 6.3 min on 16 vCPUs (Intel Xeon).", "HSE06 single point with band energies (88 atoms, 6 k-points, bands at 3 k-points, spin-polarised): 7.6 min on 32 vCPUs (Intel Xeon).", "Together these used 24 vCPU-hours.", "Of these, the runs added for a random alloy's supercell (methods run: r²SCAN, a learned potential, HSE06) used 21 vCPU-hours.", "A calculation may also rest on runs that weren't added for it.", "Its runs, timed or not, include those on its pure end members."]}}